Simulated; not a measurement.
{"formula": "K2LiAlP2", "space_group": "Ibam", "property": "orbital make-up of the electronic states", "method": {"name": "r²SCAN, with Löwdin's projections of the states", "program": "our DFT code", "known_error": "In our tests on 61 crystals, our DFT code and VASP agreed within 0.05 eV on a centre and 1 point on a share nine times in ten, but another choice of orbitals often changes a share by 10 to 60% of itself, and typically moves a centre by 0.1 eV, or by 0.3 for an early metal's d and 0.7 for a metal's p."}, "notes": ["Our DFT code projects the states on free atoms' orbitals, made orthogonal by Löwdin's method, and our own script averages over energy, so counts and shares are approximate.", "A shell's centre is the mean energy of the middle 80% of its filled states, over all its element's atoms, and its marks are the means around their 10% and 90% points. Its count includes its share of the bonds, so a formally empty shell has one too.", "Energies are from the valence-band top, and states are counted down to −17 eV. A shell may have gaps between its marks, so its centre is a mean and needn't be a level. Weight in a distant band can pull a mark far out, and the centre too.", "The shares of the highest filled and the lowest empty state are means over any states that are degenerate with them. Those within 0.3 eV can differ, since a flatter band nearby can outweigh that state.", "The remaining notes are on the crystal's structure and ground state.", "The gap in r²SCAN is typically 20 to 30% too narrow, by our tests."], "caution": "Some of these results are doubtful; see the notes after them.", "values": {"filled_shells": {"K 3p": {"electrons_per_atom": 6.0, "centre_eV": -14.52, "lower_mark_eV": -14.7, "upper_mark_eV": -14.4}, "Al 3p": {"electrons_per_atom": 1.9, "centre_eV": null, "lower_mark_eV": null, "upper_mark_eV": -1.5}, "P 3p": {"electrons_per_atom": 4.5, "centre_eV": -1.63, "lower_mark_eV": -3.9, "upper_mark_eV": -0.4}}, "shares_within_0.3_eV_of_the_valence_band_top_percent": {"P 3p": 94, "the rest": 6}, "shares_within_0.3_eV_of_the_conduction_band_bottom_percent": {"Al 3p": 12, "P 3p": 6, "the rest": 81}, "shares_of_the_highest_filled_state_percent": {"P 3p": 95, "the rest": 5}, "shares_of_the_lowest_empty_state_percent": {"Al 3p": 14, "P 3p": 4, "the rest": 83}}, "structure": {"cell": {"a": 6.145, "b": 14.741, "c": 6.092}, "sites": [["K", "8j", 0.2265, 0.1741, 0], ["Li", "4a", 0, 0, 0.25], ["Al", "4b", 0.5, 0, 0.25], ["P", "8j", 0.2207, 0.4114, 0]], "relaxed_in": "r²SCAN", "starting_structure": "a calculated one from the Materials Project"}, "ground_state": {"method": "r²SCAN", "program": "our DFT code", "energy_above_hull_meV_per_atom": 0, "magnetic_order": "none"}, "notes_on_the_results": {"notes": ["Part of Al 3p lies far down, among the s bands, which pull its lower mark down to −9.7 eV, and can pull its centre too, which comes out at −4.84 eV, so neither is given as a value.", "The highest energy at which K 3p holds most of the states is −14.37 eV, and the next band begins 3.55 eV above that.", "The rest of the states lies in shells that aren't named, such as most elements' outer s, or in no orbital, as between the atoms. At the conduction-band bottom it is so large that the named shells are a poor description. Most metals' empty p shells aren't projected on, so their neighbours' counts and shares take in part of that weight."]}, "run_times": {"this_property": ["Our DFT code, r²SCAN single point with density of states (12 atoms, 5×5×5 k-mesh, 10×10×10 k-mesh for the density of states): 13 s on 16 vCPUs (AMD EPYC)."]}}